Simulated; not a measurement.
{"film": "amorphous In–Ga oxide (In:Ga = 1:5)", "defect": "one added H", "series": "Added H atoms in amorphous In–Ga oxide (In:Ga = 1:5), from site to site", "method": "Plane-wave PAW DFT in our DFT code, at the one k-point (¼, ¼, ¼) and at the film's own fixed lattice. r²SCAN found the structures, with the middle of a smooth cutoff at 330 eV in the searches and then at 540 eV. HSE06, DD-PBE0 and HISS are single points at those structures, at 510 eV. DD-PBE0 has 1/ε∞ = 0.298 of exact exchange, by the film's calculated ε∞, and HISS is a double range-separated hybrid. An even number of electrons was relaxed without spin, and then tested for a lower magnetic state in r²SCAN, but in the hybrids only at saddles with a narrow gap. \"HSE06, relaxed\" is no single point, but has each structure converged again in HSE06. At each charge DFT relaxed starting structures about the site, and for a full shell that stayed there a learned potential proposed more. The lowest form at the site was taken, which needn't be the lowest in the cell. Where hops were searched, it then settled, step by step, into any lower minimum that it reaches with its electrons kept, either over less than 0.2 eV or, if that minimum is no hop away, by a way no higher than its lowest hop. Values are for the settled form unless they say otherwise. H was searched throughout one sphere, of radius 3.5 Å about an O, so its forms lie at different places. At +1 it's a hydroxyl. At −1 it was searched as H⁻ on metal, and separately as a hydroxyl beside two electrons that metals trap within 4.2 Å of the H, and a level takes the lower of those in each method unless it says otherwise. That second search mostly began by drawing two metals together as the O between them made way. It had no learned potential, hops or settling, so how fast its form arises is unknown, and charge 0 wasn't started from it. A formation energy has the Fermi level at the conduction edge, counts O from ½O₂ and H from ½H₂ at rest, and has Kumagai and Oba's correction for a charge's images. A level (q/q′) is the Fermi level at which those charges tie. Levels are counted from the same method's conduction edge in the perfect cell, with its atoms at rest, so a negative one is in the gap and a positive one in the band. That edge is at Γ, from a 2×2×2 mesh. Electrons that spread over more than a quarter of the atoms are the band's, and give no value. Atoms' shares and charges, lengths and harmonic wavenumbers are r²SCAN's. A free energy adds the ideal gas and three modes for each atom that comes or goes, and no other change in the film's vibrations or edges. To see whether the glass itself had relaxed, each full shell's form was undone, with any missing O put back in the best of up to 25 holes. A form one hop away wasn't, and may include such a gain. It's the end of one of the lowest few hops, and others may end lower. In, Ga and Zn count as bonded to O within 2.65, 2.35 and 2.5 Å, and to H within 2.45, 2.2 and 2.25. A bond to O is broken or made if it passes that by 0.15 Å on both sides. Coordinates are in Å from the O, the vacant site, the H or the middle of two H.", "film's_making": "The film is modelled by 8 cubic, periodic and stoichiometric cells of 180 atoms, with no surface and no hydrogen of their own. A learned potential cooled each from a melt, at 10 K/ps from 1,900 to 700 K, at no pressure. r²SCAN relaxed the cells to zero pressure, though a cube keeps a shear stress of about 1 GPa, and aged them: it put a vacancy (neutral, and +2) or a proton at each O, or a hydride beside each metal atom, relaxed, undid that and relaxed again, and kept any form that was over 0.04 eV lower with no O–O or metal–metal bond. A wider search can still find lower ones. A sputtered or ALD film isn't made so, and its structure may differ.", "known_errors": "At 34 sites r²SCAN's search was repeated with twice the effort and another seed. Of their 60 forms, 49 kept their energy within 0.05 eV. Seven came out lower, by up to 0.4 eV (about 30% of r²SCAN's gap), and four higher, by up to 0.75. Forms in five compositions were relaxed again in cells eight times as large, in r²SCAN at the lower cutoff and with no new search. Some bare vacancies then gave their electrons to the band, and fell by 0.4 to 1.5 eV (30% of r²SCAN's gap or more), so the small cell can hold forms that a film wouldn't. They were all three neutral ones whose filled level lay within 0.3 eV of the conduction edge, three of 13 from there to 0.7, and seven of nine at +1 within 0.6, but none of 13 deeper forms. With electrons kept at the defect, 39 levels moved by 0.05 eV (root mean square; 4% of that gap), and 81 formation energies by 0.06, but 20 others, in which more than five atoms move over 0.5 Å, by 0.18 (15%). At the same structures, 16 r²SCAN levels differed in VASP by 0.04 eV, and 40 formation energies by 0.07 (root mean squares; 3 and 5% of the gap). From each method's conduction edge, 29 levels lay on average 0.57 eV higher in r²SCAN than in the RPA with G₀W₀'s edge, and 0.40 higher in HSE06 (19 and 14% of G₀W₀'s gap). DD-PBE0's and HISS's differed from the RPA's by 2 and 5% of it (root mean squares), though their gaps are 17% wider. Those tests were made before the hydroxyl was searched at −1. With about twice the starts its energy stayed within 0.05 eV at 17 of 24 sites, fell at six, by up to 0.3 eV (about 25% of r²SCAN's gap), and rose at one, by 0.4. A site then also starts from the whole cell's other minima, which lowered about one in eight, by a median of 0.3 eV and up to 1.2. Others may be missed by as much. In cells eight times as large, 20 forms with two electrons trapped beside one H were relaxed again too. Five of the nine whose filled level lay over r²SCAN's conduction edge or within 0.3 eV of it gave them to the band, but none of 11 deeper ones. With their electrons kept, their levels moved by 0.05 eV (root mean square; 3% of r²SCAN's gap). With the hydroxyl, 13 r²SCAN levels differed in VASP by 0.02 eV (2% of the gap), and 11 lay on average 0.57 eV over the RPA's, HSE06's 0.36 over, DD-PBE0's 0.04 under and HISS's 0.06 over (19, 12, 1 and 2% of G₀W₀'s gap). The correction for images puts its whole charge at the H, which by a model of two point charges lowers its level by about 0.02 eV.", "lab_check": "We found no measured thermodynamic level or formation energy of this defect in an amorphous film, so those and their trends with composition are unchecked. r²SCAN and HSE06 make H a shallow donor in crystalline ZnO, In₂O₃ and β-Ga₂O₃, as H or muonium is observed to be, while DD-PBE0 and HISS put its (+1/−1) level 0.3 eV under β-Ga₂O₃'s conduction edge. In dense amorphous InGaZnO₄ each method makes the lowest H⁺ stabler than the lowest H⁻ up to the conduction edge, in all eight cells, and in HSE06 no neutral atom was stable at any of 58 sites, as measured carriers and muons imply. A hydroxyl beside two trapped electrons, which was searched after that check, is stabler than the cell's lowest H⁺ at the edge in one of them in DD-PBE0 and HISS, and in none in r²SCAN or HSE06. With no bar set, H⁻'s filled level there (at the 50 or so sites where it stood out from the valence band) was on average 27% shallower in HSE06 than a measured state that grows with H but may be OH's, and 3 to 6% deeper in HISS and DD-PBE0. Five of hydrogen's harmonic wavenumbers in crystalline ZnO and In₂O₃ were 5.3% from measured ones in r²SCAN (root mean square, with the stretches' anharmonicity taken out), which just misses our bar of 5%. HSE06's gap of amorphous InGaZnO₄ is 21% under measured ones, and DD-PBE0's and HISS's are 8 to 9% over.", "cell": {"atoms": "In12 Ga60 O108", "side_Å": 12.96, "film's_density_g/cm³": 5.5}, "site": "cell 5, site 119, an O that was chosen at random, apart from its cell's others", "cell's_gap_eV": {"r²SCAN": 2.15, "HSE06": 3.26, "DD-PBE0": 4.45, "HISS": 4.27, "HSE06, relaxed": 3.32}, "calculated_static_permittivity_in_the_correction": 11.8, "charges": [{"charge": "+1", "starting_structures": "62, of which 16 went to another place or bonding", "hydrogen_is": "a hydroxyl", "hydrogen": [{"nearest_O_Å": 0.991, "next_O_Å": 1.78, "between_those_O_Å": 2.73, "nearest_O's_metals": "Ga at 2.00 Å (5 O), In at 2.22 Å (6 O), In at 2.32 Å (5 O)", "Bader_charge_e": 0.62}], "from_the_chosen_site_Å": 3.44, "film's_change": {"furthest_move": "O by 0.59 Å", "move_over_0.5_Å": "1 O and 1 Ga", "bonds_made": "2 Ga–O"}, "atoms_within_3.5_Å_xyz": "H 0.00 0.00 0.00; O 0.04 -0.76 -0.63; O -0.64 1.36 0.95; Ga -1.57 -1.89 -0.27; O 2.10 0.14 1.49; Ga 0.74 1.36 2.09; O -2.39 -0.75 1.03; In -0.72 0.08 -2.66; Ga -0.87 2.60 -0.37; In 1.86 -1.53 -1.65; O -0.48 2.07 -2.16; O -2.24 -1.03 -1.77; O -0.11 0.11 3.28; O -2.61 1.90 -0.81; Ga -1.78 -0.73 2.83; O 2.19 -2.66 0.04; O 1.19 -0.31 -3.22; O 0.85 3.36 0.11; Ga -3.41 0.62 0.18; O -0.75 -3.37 0.46", "H's_wavenumbers_cm⁻¹": [3214, 1055, 873], "formation_energy_eV": {"r²SCAN": -0.55, "HSE06": -0.35, "DD-PBE0": 0.11, "HISS": -0.03, "HSE06, relaxed": -0.3}, "of_which_the_images'_correction_in_r²SCAN_eV": 0.11}, {"charge": "0", "searched_without": "any start from the hydroxyl beside trapped electrons, which with one electron may be a form too, and the lowest", "starting_structures": "2, of which 2 gave electrons to the conduction band", "no_form": "r²SCAN found none here, and the hybrids weren't tried."}, {"charge": "−1", "searched_as": "H⁻ on metal", "starting_structures": "45, of which 5 went to another place or bonding and 11 gave electrons to the conduction band", "hydrogen_is": "H on metal", "hydrogen": [{"nearest_O_Å": 2.158, "its_metals": "Ga at 1.52 Å (3 O)", "Bader_charge_e": -0.39}], "from_the_chosen_site_Å": 1.96, "film's_change": {"furthest_move": "Ga by 1.28 Å", "move_over_0.5_Å": "1 Ga", "bonds_broken": "2 Ga–O", "bonds_made": "1 Ga–O"}, "atoms_within_3.5_Å_xyz": "H 0.00 0.00 0.00; Ga 0.96 -1.07 -0.49; O -0.96 1.31 1.42; Ga 0.74 0.83 1.93; O -0.07 1.47 -1.91; O 1.78 -0.73 1.73; Ga -1.36 0.22 -2.24; O -2.04 -1.25 -1.29; O 0.28 -2.71 -0.08; O 0.66 -1.02 -2.47; O 1.99 1.72 0.86; O 2.74 -0.59 -0.76; Ga -1.51 2.82 0.55; Ga 1.38 0.70 -2.92; Ga 3.25 0.29 0.83; In 1.63 2.95 -0.80", "H's_wavenumbers_cm⁻¹": [2134, 878, 630], "highest_filled_Kohn–Sham_level_with_over_8%_on_H,_where_near_or_over_the_valence_edge_eV": {"r²SCAN": -1.5, "HSE06": -2.48, "DD-PBE0": -3.64, "HISS": -3.41, "HSE06, relaxed": -2.52}, "formation_energy_eV": {"r²SCAN": 0.92, "HSE06": 0.75, "DD-PBE0": 0.24, "HISS": 0.31, "HSE06, relaxed": 0.71}, "of_which_the_images'_correction_in_r²SCAN_eV": 0.1, "to_add_for_a_free_energy_eV": {"for its H, against 0.05 bar of H₂": {"100 °C": 0.34, "250 °C": 0.46}}}, {"charge": "−1", "searched_as": "a hydroxyl beside two trapped electrons", "starting_structures": "90, of which 23 gave electrons to the conduction band, 17 went to another place or bonding and 4 trapped their charge elsewhere in the film", "hydrogen_is": "a hydroxyl", "hydrogen": [{"nearest_O_Å": 0.971, "next_O_Å": 2.04, "between_those_O_Å": 2.76, "nearest_O's_metals": "Ga at 1.87 Å (5 O), Ga at 2.14 Å (5 O)", "Bader_charge_e": 0.6}], "trapped_electrons": {"of_the_highest_filled_level": "Ga with 3 O has 21% (and gains 0.62 e), Ga with 4 O has 20% (and gains 0.60 e)", "closest_of_those_metals": "Ga–Ga at 2.45 Å, against 3.30 in the perfect film"}, "from_the_chosen_site_Å": 2.8, "film's_change": {"furthest_move": "O by 1.84 Å", "move_over_0.5_Å": "6 O, 3 Ga and 1 In", "bonds_broken": "1 In–O and 6 Ga–O", "bonds_made": "1 In–O and 4 Ga–O"}, "atoms_within_3.5_Å_xyz": "H 0.00 0.00 0.00; O 0.01 -0.83 -0.51; O 1.48 0.87 1.10; Ga 1.55 -0.74 -1.57; Ga 0.51 -2.22 1.59; Ga -1.66 -1.51 -1.66; Ga 0.57 2.44 1.30; O -2.31 0.22 -1.81; O -1.11 2.67 0.63; O 0.61 0.23 -3.08; Ga 2.43 -0.73 1.87; O 2.70 0.72 -1.47; O -1.28 -1.88 2.19; O -1.20 0.83 3.02; Ga 2.96 1.66 0.14; O -2.16 -2.62 -0.23; O 2.79 -1.97 -0.57", "H's_wavenumbers_cm⁻¹": [3656, 961, 583], "trapped_electrons'_Kohn–Sham_level_eV": {"r²SCAN": -0.98, "HSE06": -1.7, "DD-PBE0": -2.76, "HISS": -2.37}, "formation_energy_eV": {"r²SCAN": 0.95, "HSE06": 0.76, "DD-PBE0": 0.28, "HISS": 0.42}, "of_which_the_images'_correction_in_r²SCAN_eV": 0.11, "relaxed_at_+1,_in_r²SCAN_at_the_lower_cutoff": {"over_the_form_given_at_+1_eV": 0.57, "film's_furthest_atom_from_its_first_place_Å": 0.7}}], "level_(+1/−1)_from_the_conduction_edge_eV": {"r²SCAN": 0.74, "HSE06": 0.55, "DD-PBE0": 0.06, "HISS": 0.17, "HSE06, relaxed": 0.51}, "that_level_with_each_form_at_−1_eV": {"searched as H⁻ on metal": {"r²SCAN": 0.74, "HSE06": 0.55, "DD-PBE0": 0.06, "HISS": 0.17, "HSE06, relaxed": 0.51}, "searched as a hydroxyl beside two trapped electrons": {"r²SCAN": 0.75, "HSE06": 0.55, "DD-PBE0": 0.08, "HISS": 0.23}}, "stable_charge_at_the_conduction_edge,_before_any_hop": {"r²SCAN": "+1", "HSE06": "+1", "DD-PBE0": "+1", "HISS": "+1", "HSE06, relaxed": "+1"}, "those_methods_agree_on_it": true, "notes": ["In the second form at −1, relaxing in HSE06 led to another structure, with a move of 0.7 Å, so that has no value."], "note_on_the_runs": "A run of rough relaxations has up to four, with the time of all and the steps of the longest.", "run_times": ["rough r²SCAN relaxations of a search, in our DFT code, 29 runs (180 to 181 atoms): 43 to 442 s each on 8 vCPUs (AMD EPYC, Intel Xeon).", "relaxations with a learned potential, and not DFT, 2 runs (181 atoms): 5 to 7 s each on one shared H100.", "rough r²SCAN relaxations of a search, in our DFT code, 29 runs (180 to 181 atoms): 94 to 2,648 s each on 4 vCPUs (AMD EPYC, Intel Xeon).", "r²SCAN relaxation and single point, in our DFT code, 5 runs (180 to 181 atoms): 181 to 261 s each on 8 vCPUs (AMD EPYC).", "single points in HSE06, DD-PBE0, HISS, with the search for lower states, in our DFT code, 3 runs (180 to 181 atoms): 40 to 59 s each on one H100.", "HSE06 relaxation and single point, in our DFT code, 3 runs (180 to 181 atoms): 22 to 30 s each on one H100.", "r²SCAN force constants by finite differences, in our DFT code, 3 runs (181 atoms): 255 to 481 s each on 8 vCPUs (AMD EPYC).", "the molecule H₂ in each method, in our DFT code (2 atoms): 52 s on one H200.", "single points in HSE06, DD-PBE0, HISS, with the search for lower states, in our DFT code (181 atoms): 2,160 s on 16 vCPUs (Intel Xeon).", "HSE06 relaxation and single point, in our DFT code (181 atoms): 515 s on 16 vCPUs (AMD EPYC).", "single points in r²SCAN, HSE06, DD-PBE0, HISS, with the search for lower states, in our DFT code (180 atoms): 133 s on one H100.", "single points in HSE06, with the search for lower states, in our DFT code (180 atoms): 40 s on one H100."]}